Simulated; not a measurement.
{"formula": "Ta3W", "space_group": "Cmmm", "property": "surface energy and work function", "of": {"face": "(1 1 0)", "terminations": ["2 Ta, with TaW at 1.33 Å beneath it as cut", "TaW, with 2 Ta at 1.33 Å beneath it as cut"]}, "method": {"name": "r²SCAN on a slab", "program": "dft", "known_error": "In our r²SCAN tests, work functions were 0.2 eV too low on average and up to 0.7 (37 faces of 16 crystals), and five elements' mean surface energies within 21% of measurement; compounds' are untested."}, "notes": ["The surface stress is rough: in our test on one face of a metal, it went from 0.8 to 1.9 N/m with the mesh and the thickness.", "The slab's two sides differ, so its energy and stress are their means, and any pair of numbers is in the order of the terminations.", "The slab is bare and stoichiometric. A learned potential (PET-OMat) chose its cut and starting positions, from which r²SCAN relaxed it, with its middle held. A reconstruction may have been missed, and no other thickness was tried.", "The values leave out spin–orbit coupling."], "caution": "The crystal's structure or ground state is in some doubt; see the notes after the results.", "structure": {"cell": {"a": 3.248, "b": 4.663, "c": 9.199}, "sites": [["Ta", "2a", 0, 0, 0], ["Ta", "4l", 0, 0.5, 0.2578], ["W", "2d", 0, 0, 0.5]], "relaxed_in": "r²SCAN", "starting_structure": "a calculated one from the Alexandria database", "slab": {"atoms": 24, "thickness_A": 16.0, "surface_cell": {"a": 2.84, "b": 9.2, "gamma": 90.0}}}, "values": {"mean_surface_energy_J_per_m2": 3.15, "work_function_eV": [3.87, 4.07], "mean_tensile_surface_stress_averaged_over_directions_N_per_m": 2.8, "outer_atoms_move_out_from_slab_middle_A": [{"Ta": -0.14}, {"Ta": -0.11, "W": -0.29}]}, "ground_state": {"method": "r²SCAN", "program": "dft", "energy_above_hull_meV_per_atom": 39, "magnetic_order": "none"}, "notes_on_the_results": {"notes": ["The cut breaks 38.3 Ta–Ta (2.84 to 3.33 Å), 15.3 Ta–W (2.76 to 3.22 Å) and 7.7 W–W (2.84 to 3.25 Å) bonds per nm², for the two new faces together.", "Another cut of this face gives 3.12 J/m².", "The remaining notes are on the crystal's structure and ground state.", "The crystal lies 39 meV per atom above another structure of this formula, one from Alexandria in space group Immm."]}, "run_times": {"this_property": ["The learned potential PET-OMat, first guess at the structure, which DFT may not use (4 atoms): 9 s on 4 vCPUs (AMD EPYC).", "The learned potential PET-OMat, screening and relaxations of candidate slabs, 3 runs (at most 112 atoms): from 29 s (1 face) to 55 s (13 faces) on 16 vCPUs, summing to 1.9 min.", "r²SCAN relaxation in a fixed cell, 5 runs (cell with vacuum): from 13 s (8 atoms, 169 k-points, 6 steps) to 2.1 min (48 atoms, 26 k-points, 6 steps) on 16 vCPUs, summing to 5.5 min.", "r²SCAN single point, 4 runs: from 29 s (4 atoms, 3,200 k-points) to 71 s (4 atoms, 3,120 k-points) on 4 vCPUs (AMD EPYC), summing to 3.2 min.", "r²SCAN single point, 6 runs: from 15 s (8 atoms, 1,500 k-points) to 1.7 min (48 atoms, 60 k-points, cell with vacuum) on 16 vCPUs (AMD EPYC), summing to 6.0 min.", "Together these used 3.8 vCPU-hours.", "These runs were for 5 cuts of its faces together."]}}